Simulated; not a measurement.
{"formula": "Zr4InGa", "space_group": "P4/mcc", "property": "Bader charges", "method": {"name": "r²SCAN, with Bader's analysis of the density", "program": "our DFT code", "known_error": "In our tests on over 100 crystals, our DFT code's and VASP's mean charges of an element differed by 0.01 e in the median, and by about 0.3 e at most, in perchlorates, where our DFT code's match a calculation with all the electrons."}, "notes": ["A Bader charge is not an oxidation state: in a salt it's usually smaller, and in an alloy it also counts how the atoms share the space.", "Our own script averages the atoms' charges, and gives any maximum of the density on a bond between two like atoms of a non-metal or metalloid to those atoms.", "Electrons between the atoms, as in an electride, count as an atom's unless the density has a maximum there."], "structure": {"cell": {"a": 6.837, "c": 5.566}, "sites": [["Zr", "8m", 0.1602, 0.358, 0], ["In", "2a", 0, 0, 0.25], ["Ga", "2c", 0.5, 0.5, 0.25]], "relaxed_in": "r²SCAN", "starting_structure": "a calculated one from the Alexandria database"}, "values": {"mean_charges_e": {"Zr": 0.76, "In": -1.39, "Ga": -1.64}, "mean_basin_volumes_Å3": {"Zr": 20.1, "In": 26.5, "Ga": 23.1}}, "ground_state": {"method": "r²SCAN", "program": "our DFT code", "energy_above_hull_meV_per_atom": 63, "magnetic_order": "none"}, "run_times": {"this_property": ["Our DFT code, r²SCAN single point with Bader charges (12 atoms, 350 k-points): 34 s on 4 vCPUs (AMD EPYC)."]}}